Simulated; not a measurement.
{"formula": "Li2In2SiSe6", "space_group": "Cc", "property": "relaxed structure and ground state", "method": {"name": "r²SCAN+D4", "program": "dft", "in_general": "The crystal is relaxed with density functional theory in a plane-wave PAW code, using r²SCAN+D4, with spin. That is r²SCAN, a meta-GGA functional, with the D4 correction for dispersion forces. DFT starts from a learned potential's guess (PET-MAD or PET-OMat) where that lies near the starting structure, and from the starting structure too where the guess goes far. A few collinear magnetic orders are tried wherever a moment survives, and the relaxation keeps the starting symmetry unless such an order lowers it. All this is at 0 K, for perfectly ordered crystals, without zero-point energy, spin–orbit coupling or a Hubbard U. D4 adds an attraction between pairs of atoms, whose strength goes by their elements, their numbers of neighbours and their estimated charges, and a term for triples. For many elements the pairs' strength can change abruptly with the number of neighbours, which put steps of up to 40 meV per atom in the energies of their measured crystals as we scaled the cells. Such steps turned up with Be, Na, Mg, K, Ca, Cr, Mn, Fe, Co, Ni, Rb, Sr, Tc, Ru, Pd, In, Sn, Cs, Ba, Eu, Re, Os, Tl and Pb, though seldom with some of them. Smaller ones, of up to about 7 meV per atom, also turned up with some of the other elements, most often Mo and W."}, "notes": ["The dispersion term of r²SCAN+D4 can change abruptly with an atom's number of neighbours. As we scaled measured crystals' cells, this put steps of up to 8 meV per atom in the energies of some with In. We didn't check this crystal or its elements' references for such a step. One could make its cell and energy wrong."], "structure": {"cell": {"a": 12.698, "b": 7.387, "c": 12.638, "beta": 109.9}, "sites": [["Li", "4a", 0, 0.1018, 0], ["Li", "4a", 0.2094, 0.2992, 0.6641], ["In", "4a", 0.021, 0.4042, 0.3115], ["In", "4a", 0.3438, 0.0672, 0.0082], ["Si", "4a", 0.2741, 0.2325, 0.2507], ["Se", "4a", 0.0168, 0.2544, 0.4962], ["Se", "4a", 0.198, 0.2621, 0.0622], ["Se", "4a", 0.2041, 0.0189, 0.8022], ["Se", "4a", 0.2285, 0.4794, 0.3323], ["Se", "4a", 0.3952, 0.2353, 0.6212], ["Se", "4a", 0.4623, 0.2482, 0.3024]], "relaxed_in": "r²SCAN+D4", "starting_structure": "a measured one from the Crystallography Open Database", "before_relaxation": {"space_group": "Cc", "cell": {"a": 12.621, "b": 7.379, "c": 12.58, "beta": 109.7}, "sites": [["Li", "4a", 0, 0.099, 0], ["Li", "4a", 0.2094, 0.312, 0.6569], ["In", "4a", 0.0208, 0.4053, 0.3112], ["In", "4a", 0.3433, 0.0672, 0.0079], ["Si", "4a", 0.2745, 0.2318, 0.2524], ["Se", "4a", 0.0157, 0.2563, 0.4948], ["Se", "4a", 0.1995, 0.2632, 0.0634], ["Se", "4a", 0.2034, 0.0186, 0.8032], ["Se", "4a", 0.2287, 0.4793, 0.3331], ["Se", "4a", 0.3962, 0.2323, 0.6213], ["Se", "4a", 0.4631, 0.2473, 0.3029]]}}, "values": {"volume_Å3_per_atom": 25.33, "density_g_per_cm3": 4.44, "formation_energy_eV_per_atom": -0.904, "band_gap_eV": 1.99, "least_direct_gap_eV": 1.99, "magnetic_order": "none"}, "measured": ["Measured at an unlisted temperature: a = 12.621 Å, b = 7.379 Å, c = 12.580 Å and β = 109.70° (Yin et al., Inorganic Chemistry, 2012; COD 4329225). The relaxed volume is 1.1% larger. In the measured cell, the relaxed fractional coordinates put every atom within 0.13 Å of its measured place."], "notes_on_the_results": {"notes": ["Relaxed Li₂In₂SiSe₆: space group Cc, 22 atoms in the primitive cell, 25.33 Å³ per atom, 4.44 g/cm³", "Neighbours: Li1 and Li2 have 4 Se at 2.62 to 2.72 Å [LiSe₄, with angles of 87 to 122°]. In1 and In2 have 4 Se at 2.60 to 2.64 Å [InSe₄ tetrahedron, angles 92 to 118°]. Si has 4 Se (1 at 2.25, 2 at 2.26 and 1 at 2.27 Å) [SiSe₄ tetrahedron, angles 104 to 116°]. Se1 and Se5 have 2 In at 2.60 to 2.61 Å and 2 Li at 2.64 to 2.66 Å. Se2, Se3, Se4 and Se6 have 1 Si at 2.25 to 2.27 Å, 1 In at 2.61 to 2.64 Å and 1 Li at 2.62 to 2.72 Å. The shortest Li–Si distance is 3.64 Å, In–Si 3.68 Å, In–In 3.88 Å and Li–In 3.99 Å.", "DFT ends in this structure both from the starting structure and from a learned potential's guess.", "Formation energy: −0.904 eV per atom, from bcc Li (space group Im-3m), fcc In (space group Fm-3m, not its usual form), Si (space group Fd-3m) and trigonal Se (space group P3_121).", "Magnetism: no moments survive from a start with parallel spins.", "Band gap (r²SCAN+D4): 1.99 eV, direct, at Γ."]}, "run_times": {"this_calculation": ["The learned potential PET-MAD, first guess at the structure, which DFT may not use (22 atoms): 19 s on 4 vCPUs (AMD EPYC).", "r²SCAN+D4 single point (22 atoms, 18 k-points, spin-polarised): 57 s on 4 vCPUs (AMD EPYC).", "r²SCAN+D4 single point, 2 runs (22 atoms): 28 s (24 k-points, spin-polarised) and 49 s (75 k-points) on 16 vCPUs (Intel Xeon).", "r²SCAN+D4 relaxation, 2 runs (22 atoms): 27 s (15 k-points, 5 steps) and 32 s (18 k-points, 6 steps) on 16 vCPUs (Intel Xeon).", "r²SCAN+D4 single point with band energies (22 atoms, 18 k-points, bands at 54 k-points): 66 s on 16 vCPUs (Intel Xeon).", "r²SCAN+D4 single point with band energies (22 atoms, 18 k-points, bands at 5 k-points): 22 s on 4 vCPUs (AMD EPYC).", "Together these used 60 vCPU-minutes."]}}